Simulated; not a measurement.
{"formula": "CsB3O5", "space_group": "P2_12_12_1", "property": "band gap under pressure", "method": {"name": "r²SCAN, from cells of slightly less and more volume with the shape and atoms relaxed, at 0 K", "program": "dft", "known_error": "In our tests of r²SCAN on nine mostly stiff crystals without moments, the gap's dE/d ln V was on average 1.0 eV from the measured one and its dE/dP 7 meV per GPa, though a soft crystal's error per GPa can be many times that."}, "notes": ["The remaining notes are on the crystal's structure and ground state.", "The gap in r²SCAN is typically 20 to 30% too narrow, by our tests."], "structure": {"cell": {"a": 6.047, "b": 8.48, "c": 9.599}, "sites": [["Cs", "4a", 0.0072, 0.2359, 0.1326], ["B", "4a", 0.0306, 0.9255, 0.8038], ["B", "4a", 0.071, 0.1472, 0.6445], ["B", "4a", 0.2364, 0.6275, 0.033], ["O", "4a", 0.0447, 0.7697, 0.7745], ["O", "4a", 0.0891, 0.5619, 0.944], ["O", "4a", 0.1277, 0.4804, 0.6026], ["O", "4a", 0.1682, 0.03, 0.7387], ["O", "4a", 0.2502, 0.2159, 0.5608]], "relaxed_in": "r²SCAN", "starting_structure": "a measured one from the Crystallography Open Database"}, "values": {"gap_slope_with_pressure_meV_per_GPa": 189, "gap_slope_with_log_volume_eV": -5.34, "least_direct_gap_slope_with_log_volume_eV": -4.43, "hydrostatic_bulk_modulus_GPa": 28.2}, "ground_state": {"method": "r²SCAN", "program": "dft", "energy_above_hull_meV_per_atom": 0, "band_gap_eV": 6.13, "magnetic_order": "none"}, "notes_on_the_results": {"notes": ["With 2% less and more volume (steps of 0.02 in ln V), and the shape and atoms relaxed, the pressure changes by +0.57 and −0.56 GPa, which is a bulk modulus of 28.2 GPa. Each 1% of volume changes a by −0.14%, b by 0.08% and c by 1.06%.", "The r²SCAN gap changes by +103 meV when squeezed and by −111 meV when stretched, so dE/d ln V is −5.34 eV and dE/dP is 189.3 meV per GPa.", "The least direct gap changes by +89 meV when squeezed and by −88 meV when stretched, so its dE/d ln V is −4.43 eV and its dE/dP is 157.0 meV per GPa."]}, "run_times": {"this_property": ["r²SCAN relaxation in a fixed cell, 8 runs (36 atoms, 72 k-points): from 17 s (1 step) to 58 s (6 steps) on 16 vCPUs (AMD EPYC), summing to 5.1 min.", "r²SCAN single point with band energies, 3 runs (36 atoms, 24 k-points): from 23 s (bands at 53 k-points) to 30 s (bands at 54 k-points) on 16 vCPUs (AMD EPYC), summing to 77 s.", "Together these used 1.7 vCPU-hours."]}}